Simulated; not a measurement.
{"formula": "SrHf(AsO4)2", "space_group": "C2/m", "property": "electronic permittivity and Born charges", "method": {"name": "HSE06 perturbation theory, with the ions held, on the structure from r²SCAN", "program": "dft", "known_error": "In our tests of HSE06 on 19 crystals without moments, the electronic permittivity was typically 2% from the measured one, and at worst 35% too low."}, "notes": ["The indices and the reflectance, at normal incidence, hold well below the gap and above the vibrations, and the polarisability is by Clausius and Mossotti's relation. A single permittivity is a mean over directions, and the single index and the reflectance follow from the mean electronic permittivity. The principal indices are listed lowest first, and the birefringence is their spread.", "Tensors have x along a and y in the plane of a and b, and a Born tensor is that of the atom at its site's listed position, with a row for each direction of the field. An element's sites are numbered in the structure's order.", "The values leave out spin–orbit coupling.", "The remaining notes are on the crystal's structure and ground state.", "The gap in r²SCAN is typically 20 to 30% too narrow, by our tests."], "caution": "Some of these results are doubtful; see the notes after them.", "values": {"electronic_permittivity": 2.94, "refractive_index": 1.71, "principal_refractive_indices": [1.704, 1.715, 1.721], "birefringence": 0.017, "reflectance_below_the_gap": 0.069, "electronic_polarisability_Å3_per_formula_unit": 16.7, "electronic_permittivity_tensor": [[2.94, 0, 0.01], [0, 2.96, 0], [0.01, 0, 2.91]], "born_charges_e": [{"site": "Sr", "mean": 2.58, "tensor": [[2.5, 0, 0.14], [0, 2.32, 0], [-0.35, 0, 2.93]]}, {"site": "Hf", "mean": 5.27, "tensor": [[5.69, 0, -1.01], [0, 5.42, 0], [1.0, 0, 4.72]]}, {"site": "As", "mean": 3.71, "tensor": [[3.69, 0, 0.44], [0, 4.05, 0], [-0.23, 0, 3.39]]}, {"site": "O1", "mean": -1.99, "tensor": [[-3.2, 0, -0.94], [0, -1.19, 0], [-0.95, 0, -1.6]]}, {"site": "O2", "mean": -1.58, "tensor": [[-1.65, 0, 0.22], [0, -1.25, 0], [0.47, 0, -1.83]]}, {"site": "O3", "mean": -2.03, "tensor": [[-1.47, -0.84, 0.35], [-0.73, -2.74, 0.78], [0.2, 0.53, -1.9]]}]}, "structure": {"cell": {"a": 8.433, "b": 5.583, "c": 7.578, "beta": 92.24}, "sites": [["Sr", "2a", 0, 0, 0], ["Hf", "2c", 0, 0, 0.5], ["As", "4i", 0.3667, 0, 0.7268], ["O", "4i", 0.2374, 0, 0.5525], ["O", "4i", 0.2939, 0, 0.9258], ["O", "8j", 0.0193, 0.2503, 0.296]], "relaxed_in": "r²SCAN", "starting_structure": "a calculated one, made by putting other elements into a structure from the Materials Project or the Crystallography Open Database and relaxing it with the learned potential PET-OMat"}, "ground_state": {"method": "r²SCAN", "program": "dft", "energy_above_hull_meV_per_atom": 7, "magnetic_order": "none"}, "notes_on_the_results": {"notes": ["The structure's stability wasn't tested in HSE06. In r²SCAN a vibration at Γ is imaginary, at 38i cm⁻¹."]}, "run_times": {"this_property": ["HSE06 single point (12 atoms, 18 k-points): 11 s on 16 vCPUs (Intel Xeon).", "HSE06 DFPT permittivity and Born charges with their ground state (12 atoms, 18 k-points, further k-points of its own for the field's response): 84 s on 16 vCPUs (Intel Xeon).", "Together these used 25 vCPU-minutes."]}}